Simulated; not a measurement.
{"formula": "YRhCuAu", "space_group": "Pmmm", "property": "electric field gradients and quadrupole couplings", "method": {"name": "r²SCAN", "program": "dft", "known_error": "These runs use's own PAW data, which differ from the ground state's."}, "notes": ["The gradients are for atoms at rest. Vzz is the tensor's principal value of largest size. A coupling is the size of eQVzz/h, for the isotope's tabulated quadrupole moment Q (Stone, IAEA, INDC(NDS)-0833, 2021).", "Spin–orbit coupling is left out, which can move the gradients at and beside Au. In our tests it moved some heavy elements' by next to nothing, and Bi's in Bi₂Se₃ by over half."], "caution": "Some of these results are doubtful; see the notes after them.", "structure": {"cell": {"a": 3.937, "b": 3.961, "c": 4.333}, "sites": [["Y", "1a", 0, 0, 0], ["Rh", "1f", 0.5, 0.5, 0], ["Cu", "1g", 0, 0.5, 0.5], ["Au", "1d", 0.5, 0, 0.5]], "relaxed_in": "r²SCAN", "starting_structure": "a calculated one from the Alexandria database"}, "values": {"sites": {"Y": {"Vzz_1e21_V_per_m2": -2.36, "asymmetry": 0.36}, "Rh": {"Vzz_1e21_V_per_m2": -8.6, "asymmetry": 0.6}, "Cu": {"Vzz_1e21_V_per_m2": -3.09, "asymmetry": 0.12, "isotope": "63Cu", "quadrupole_coupling_size_MHz": 16.4, "highest_NQR_line_MHz": 8.24}, "Au": {"Vzz_1e21_V_per_m2": 17.0, "asymmetry": 0.6, "Vzz_axis": "along a", "isotope": "197Au", "quadrupole_coupling_size_MHz": 225, "highest_NQR_line_MHz": 119}}}, "ground_state": {"method": "r²SCAN", "program": "dft", "energy_above_hull_meV_per_atom": 81, "magnetic_order": "none"}, "notes_on_the_results": {"notes": ["By Löwdin's projections in the DFT code, Au's d orbitals hold 9.60 electrons, and dxy + dx²−y² − (dxz + dyz)/2 − dz² is +0.01, with z along the axis of Vzz. These counts move charge from anions to cations, so they compare only between sites with like neighbours, and to about 0.03 electron. A positive imbalance makes Vzz more positive, but uneven p orbitals, which aren't counted, often outweigh it.", "The gradient at Au is less sure than the known error says. Those of linear gold(I) were 11 to 38% too small, and those of square-planar gold(III) up to 1.9 mm/s off, most of all where the measured one is near zero.", "At Y, Rh and Cu, a coarser mesh of k-points may change the gradient by up to a quarter, or by 0.04 × 10²¹ V/m² where it is small."]}, "run_times": {"this_property": ["r²SCAN single point with electric field gradients (4 atoms, 14,400 k-points): 3.1 min on 4 vCPUs (Intel Xeon).", "r²SCAN single point with electric field gradients on a coarser k-mesh as a check (4 atoms, 5,850 k-points): 2.0 min on 4 vCPUs (Intel Xeon).", "r²SCAN single point (4 atoms, 3,120 k-points): 44 s on 4 vCPUs (Intel Xeon).", "Together these used 23 vCPU-minutes."]}}